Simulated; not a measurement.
{"formula": "PdAu6Zn5", "space_group": "Cmmm", "property": "optical response and colour of a metal", "method": {"name": "r²SCAN", "program": "dft", "known_error": "In our tests on 21 metals, its reflectance near 633 nm missed the measured one by 4 percentage points in the median, but by 19 to 28 in copper, TiN and AuAl₂, and in an earlier test by 38 in VN."}, "notes": ["The spectrum is that of independent particles, without local fields or spin–orbit coupling. The free electrons' damping isn't calculated, but taken as 0.1 eV. The transitions between bands are smeared by 0.1 eV, and their lifetimes, which would smooth peaks and dips, are left out.", "A reflectance is a flat surface's at normal incidence, and the colour is that of its mirror reflection in daylight. They and ε are means over polarisations. The film is free-standing and has that mean ε, and the sunlight is AM1.5G. The sphere is far smaller than the wavelength, and a value for a range is a mean over photon energy.", "r²SCAN puts the filled d bands of Au too high, so any transitions from them begin too low, in a true metal by some tenths of an eV.", "The lowest plasmon is taken as the first energy at which ε₁ rises through zero with an ε₂ under 2, or under 5 if that zero is sharp."], "structure": {"cell": {"a": 4.179, "b": 12.86, "c": 7.055}, "sites": [["Pd", "2a", 0, 0, 0], ["Au", "4l", 0, 0.5, 0.2819], ["Au", "8n", 0, 0.1718, 0.2418], ["Zn", "2d", 0, 0, 0.5], ["Zn", "4i", 0, 0.356, 0], ["Zn", "4j", 0, 0.325, 0.5]], "relaxed_in": "r²SCAN", "starting_structure": "a calculated one from the Alexandria database"}, "values": {"unscreened_plasma_energy_of_free_electrons_eV": 7.21, "least_unscreened_plasma_energy_over_polarisations_eV": 6.99, "polarisation_of_plasmon_and_onset": "none, as they are those of the mean ε", "lowest_plasmon_eV": null, "interband_onset_eV": null, "reflectance_percent": {"450 nm": 59, "550 nm": 62, "633 nm": 73, "650 nm": 76}, "permittivity_at_633_nm": {"ε1": -12, "ε2": 9.1}, "interband_ε2": {"0.5 eV": 116, "0.75 eV": 63, "1 eV": 25, "1.25 eV": 12, "1.5 eV": 8.3, "2 eV": 8.7, "3 eV": 8.8, "5 eV": 4.9}, "plasmonic_quality_−ε1/ε2_at_633_nm": 1.3, "colour_CIELAB": {"L*": 84, "a*": 5, "b*": 5, "C*": 7}, "sunlight_absorbed_by_an_opaque_piece_percent": 22, "daylight_through_a_10_nm_film_percent": 35, "width_of_hyperbolic_range_eV": 0.0, "absorption_of_a_small_sphere_in_water_um2_per_um3": {"400 to 700 nm": 21, "700 to 1350 nm": 1.9}, "mean_interband_ε2_from_800_to_2500_nm": 37}, "ground_state": {"method": "r²SCAN", "program": "dft", "energy_above_hull_meV_per_atom": 24, "magnetic_order": "none"}, "notes_on_the_results": {"notes": ["The free electrons' plasma energy is 7.21 eV (7.6 along a, 7.0 along b and 7.0 along c). The mean ε₁ first rises through zero at 7.16 eV, but with an ε₂ of 3.6 that is too damped to count as a plasmon. With such a loss a zero counts only if its width is under a fifth of its energy, and this one's width is more than that energy. The mean ε has no plasmon up to 24 eV.", "Up to 8 eV, the mean ε₂ of the transitions between bands has a local peak of 11 at 2.5 eV. It is already over 1 at 0.3 eV, the lowest energy that is looked at, so no onset is given.", "At 633 nm, by axis, ε is −13 + 7.2i along a, −12 + 8.7i along b and −10 + 11i along c. Depending on the polarisation, it reflects 78% along a, 75% along b and 67% along c, a contrast of 11 points.", "The absorption of a small sphere of it in water has no strong, clear peak between 0.5 and 5 eV, but rises to 92 μm² per μm³ by 5 eV. The sphere's plasmon needs ε₁ near −3.5 and a small ε₂.", "From 7.12 eV to 7.23 eV, ε₁ is negative for one polarisation and positive for another. But to count as hyperbolic it has to be larger in size than ε₂ in both, and no such range is 0.05 eV wide. Within that stretch it comes nearest at 7.17 eV, where ε is 0.02 + 3.7i along a, 0.03 + 3.7i along b and −0.03 + 3.3i along c.", "The remaining notes are on the crystal's structure and ground state.", "The crystal's relaxation began in space group P2/m with 12 atoms in the primitive cell, and ended within 0.03 Å of the higher symmetry of space group Cmmm."]}, "run_times": {"this_property": ["r²SCAN single point with independent-particle optics (12 atoms, 324 k-points, 162 bands, k·p interpolation between the k-points): 3.0 min on 4 vCPUs (AMD EPYC)."]}}